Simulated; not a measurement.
{"formula": "SnSe", "space_group": "Pnma", "property": "refractive index and optical absorption", "method": {"name": "r²SCAN+rVV10 by independent particles, moved to HSE06's gap, without excitons, local fields, phonons or spin–orbit coupling", "program": "dft", "known_error": "In our tests on 54 crystals with direct gaps over 1.2 eV, it missed the refractive index measured below the gap by 3% on average, while Abbe numbers were about a quarter too high, and absorption near the edge was often only half the measured."}, "notes": ["Local fields would lower the index and the absorption most for light polarised perpendicular to its layers. In our tests on four layered semiconductors, that index less the one within the layers was 0.2 to 0.6 too high, so a large birefringence may be half the real one, and a small one many times too small or of the wrong sign.", "The onsets share the error of HSE06's gap. In our tests on 150 semiconductors to which it gave 1 to 4 eV, HSE06 missed the measured gap by 0.3 eV on average, and was up to about 1 eV too narrow in ionic ones.", "Coordinates of k are in the reciprocal axes of the conventional cell."], "caution": "The crystal's structure or ground state is in some doubt; see the notes after the results.", "structure": {"cell": {"a": 11.528, "b": 4.121, "c": 4.576}, "sites": [["Sn", "4c", 0.1179, 0.25, 0.1161], ["Se", "4c", 0.3536, 0.25, 0.0145]], "relaxed_in": "r²SCAN+rVV10", "starting_structure": "a calculated one from the Materials Project"}, "values": {"refractive_index_at_long_wavelengths": 3.84, "electronic_permittivity": 14.8, "refractive_index_at_589_nm": 5.1, "refractive_index_at_589_nm_by_polarisation": {"along a": 5.2, "along b": 5.38, "along c": 4.69}, "birefringence_at_long_wavelengths": 0.19, "birefringence_at_589_nm": 0.694, "abbe_number": null, "onset_of_direct_absorption_at_1_per_μm_eV": 1.41, "onset_above_band_gap_eV": 0.37, "onset_of_direct_absorption_at_10_per_μm_eV": 1.81, "direct_absorption_at_589_nm_per_μm": 32, "efficiency_of_an_ideal_solar_cell_0.5_μm_thick_by_direct_absorption_percent": 22.8}, "measured": ["Measured: electronic permittivity 18 (single crystal, along b, 295 K, far-infrared reflectance).", "Measured: electronic permittivity 16 (single crystal, along c, 295 K, far-infrared reflectance).", "Measured: refractive index 3.8 (at 589 nm).", "Measured: refractive index 3.595 (long-wavelength limit, n infinity).", "Measured: refractive index 3.9 (orthorhombic distorted rock salt, 300 K).", "Measured: refractive index 3.595 (extrapolated to infinite wavelength)."], "ground_state": {"method": "r²SCAN+rVV10", "program": "dft", "energy_above_hull_meV_per_atom": 0, "magnetic_order": "none"}, "notes_on_the_results": {"notes": ["Every transition is moved up by 0.17 eV, which makes the least direct gap 1.30 eV, as in HSE06. The band gap in HSE06 is 1.04 eV, and without phonons nothing is absorbed between the two.", "The transition across r²SCAN+rVV10's least direct gap, at a point near k = (0, 0.32, 0), is allowed: its Kane energy 2|p|²/m is 2.4 eV, as a mean over polarisations (0.00 along a, 7.1 along b and 0.00 along c).", "Some polarisation reaches 1 per μm at 1.31 eV, and at 1.54 eV all of them do, a spread of 0.23 eV. By axis, it is first reached at 1.54 eV along a, 1.31 eV along b and 1.46 eV along c.", "Up to 8 eV, the mean ε₂, smoothed, has peaks of 21 at 2.6 eV and 20 at 3.9 eV.", "Light of 589 nm lies above the direct gap, so the index there is the real part of a complex one, which we haven't tested and which can change fast with the wavelength. The mean index doesn't rise from 656 nm to 486, where it is 5.17 and 4.66, so it has no Abbe number.", "Sunlight (AM1.5G) offers 46.0 mA/cm² above the band gap of 1.04 eV, of which a film 500 nm thick on a mirror, with no reflection at its front, absorbs 33.4. With only the radiative loss of a perfect absorber with that gap, a film's efficiency would be 22.8%.", "The remaining notes are on the crystal's structure and ground state.", "At its size, the gap in r²SCAN+rVV10 is typically 20 to 40% too narrow, by our tests, and can be under half the real one."]}, "run_times": {"this_property": ["HSE06 single point with band energies (8 atoms, 72 k-points, bands at 5 k-points): 3.9 min on 16 vCPUs (Intel Xeon).", "r²SCAN+rVV10 single point with independent-particle optics, 2 runs (8 atoms, 80 k-points): 15 s (1 k-point for the optics, 13 empty bands) and 3.1 min (40 empty bands) on 4 vCPUs (Intel Xeon).", "Together these used 76 vCPU-minutes."]}}